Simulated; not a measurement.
{"formula": "LiHoW2O8", "space_group": "P2/c", "property": "phonon spectrum", "method": {"name": "harmonic phonons by finite displacements in r²SCAN", "program": "Our DFT code for the forces and phonopy 4.13 for the interpolation, with our own scripts for the force constants and sums", "known_error": "In our tests of r²SCAN on insulators without moments, the highest optical frequency at Γ, without any longitudinal shift, was typically 1.3% from the measured one (91 crystals) and the entropy at 298 K 1.2% (62), with nine in ten within about 6 and 4%, but one soft polar mode was 30% too low."}, "notes": ["The force constants are from frozen waves at 8 distinct wavevectors, on a superlattice that is at least 9 Å across.", "The LO–TO splitting is from Born charges and ε∞ found by perturbation theory in our DFT code with r²SCAN.", "The optical frequencies at Γ are without the shift of the longitudinal modes.", "The sums over the modes are given whether or not the crystal survives to each temperature, and leave out anharmonicity and thermal expansion.", "The sums also lack the part of the 4f electrons that are held in the core.", "An instability between the calculated wavevectors could be missed, as could a weak one to a uniform strain.", "The Debye temperature is that of a Debye spectrum with the same mean frequency, and can lie far from the usual one, which rests on the sound waves.", "The dispersion's lines are in the reciprocal axes of the conventional cell, and run from Γ up to the wave that doubles the primitive cell. A point with * is interpolated, which is least sure for the lowest branches, and can make a real mode imaginary. At ζ = 0 the longitudinal modes have their shift for that direction. On a superlattice under 10 Å across, a low mode with * can be off by half or more, as one was in our test of HfVGe. Here the interpolation may well make the lowest modes too soft.", "Wavevectors q are in the reciprocal axes of the conventional cell.", "Our tests of these vibrations against measurement had no crystal with a partly filled 4f shell in the core.", "The values leave out spin–orbit coupling.", "The remaining notes are on the crystal's structure and ground state.", "Ho is calculated as trivalent, with its 4f electrons held in the core, so their moment and levels are left out. Its PAW file is pslibrary's, regenerated with an added f projector that was set by agreement with VASP.", "The gap in r²SCAN is usually too narrow, but the 4f levels that are left out, above all Pr's and Tb's, can really lie inside a wide gap, and make the real one narrower still.", "The ground state's values with spin–orbit coupling are our DFT code's without it, plus the changes that VASP finds in r²SCAN, since our DFT code can't add it with our PAW files that hold 4f electrons in the core."], "caution": "Some of these results are doubtful; see the notes after them.", "values": {"has_imaginary_modes": false, "highest_frequency_cm-1": 935, "optical_frequencies_at_gamma_cm-1": [16, 43, 70, 77, 106, 108, 115, 116, 129, 139, 144, 146, 155, 157, 175, 206, 210, 212, 218, 230, 231, 232, 245, 250, 254, 270, 278, 280, 286, 286, 304, 305, 316, 322, 323, 330, 346, 350, 351, 366, 373, 387, 388, 431, 437, 437, 458, 468, 483, 488, 515, 550, 554, 573, 609, 702, 703, 717, 720, 721, 737, 791, 792, 797, 887, 893, 907, 922, 923], "highest_longitudinal_frequency_at_gamma_cm-1": 935, "frequencies_at_zone_boundary_cm-1": {"q = (0, 1/2, 0)": [16, 38, 43, 58, 77, 83, 96, 99, 102, 112, 117, 127, 134, 136, 144, 158, 160, 163, 196, 204, 217, 227, 231, 235, 241, 241, 246, 256, 272, 281, 285, 294, 294, 308, 315, 326, 328, 329, 334, 347, 350, 353, 384, 385, 393, 399, 401, 424, 438, 451, 480, 482, 483, 533, 550, 554, 586, 625, 694, 702, 719, 732, 741, 783, 791, 792, 812, 883, 891, 917, 927, 929], "q = (0, 0, 1/2)": [25, 25, 32, 32, 73, 73, 80, 80, 101, 101, 128, 128, 145, 145, 152, 152, 170, 170, 207, 207, 218, 218, 229, 229, 242, 242, 260, 260, 264, 264, 280, 280, 298, 298, 314, 314, 329, 329, 352, 352, 362, 362, 364, 364, 393, 393, 432, 432, 449, 449, 483, 483, 509, 509, 552, 552, 601, 601, 702, 702, 719, 719, 730, 730, 795, 795, 888, 888, 911, 911, 922, 922], "q = (1/2, 0, 0)": [37, 60, 62, 70, 79, 80, 89, 111, 111, 124, 125, 129, 133, 158, 168, 172, 177, 178, 191, 192, 198, 211, 225, 231, 234, 252, 255, 264, 273, 273, 274, 294, 294, 305, 310, 323, 328, 329, 333, 340, 352, 353, 357, 374, 374, 402, 414, 429, 443, 462, 470, 478, 497, 511, 553, 553, 602, 689, 690, 702, 735, 735, 740, 771, 781, 801, 830, 881, 892, 906, 906, 908], "q = (0, 1/2, 1/2)": [43, 43, 61, 61, 71, 71, 89, 89, 114, 114, 125, 125, 134, 134, 147, 147, 157, 157, 200, 200, 219, 219, 234, 234, 241, 241, 257, 257, 270, 270, 298, 298, 308, 308, 313, 313, 331, 331, 343, 343, 345, 345, 389, 389, 396, 396, 412, 412, 438, 438, 482, 482, 509, 509, 552, 552, 606, 606, 698, 698, 729, 729, 752, 752, 796, 796, 846, 846, 913, 913, 926, 926], "q = (1/2, 1/2, 1/2)": [45, 45, 71, 71, 78, 78, 111, 111, 119, 119, 124, 124, 140, 140, 165, 165, 174, 174, 205, 205, 213, 213, 222, 222, 245, 245, 261, 261, 275, 275, 289, 289, 298, 298, 307, 307, 322, 322, 331, 331, 367, 367, 374, 374, 404, 404, 420, 420, 440, 440, 488, 488, 498, 498, 551, 551, 630, 630, 684, 684, 730, 730, 756, 756, 810, 810, 834, 834, 896, 896, 917, 917], "q = (1/2, 1/2, 0)": [45, 47, 62, 70, 77, 95, 103, 104, 116, 119, 124, 130, 134, 151, 161, 162, 174, 185, 203, 204, 214, 217, 220, 220, 237, 257, 257, 263, 267, 273, 281, 293, 299, 302, 310, 316, 317, 323, 332, 335, 354, 357, 376, 384, 404, 406, 418, 426, 434, 448, 485, 487, 488, 506, 549, 553, 622, 643, 673, 690, 730, 733, 737, 785, 796, 800, 822, 863, 893, 899, 902, 925], "q = (1/2, 0, 1/2)": [48, 48, 71, 71, 76, 76, 90, 90, 123, 123, 134, 134, 140, 140, 170, 170, 179, 179, 194, 194, 208, 208, 227, 227, 236, 236, 261, 261, 267, 267, 290, 290, 300, 300, 321, 321, 323, 323, 339, 339, 354, 354, 362, 362, 389, 389, 422, 422, 451, 451, 477, 477, 504, 504, 554, 554, 634, 634, 698, 698, 731, 731, 750, 750, 820, 820, 843, 843, 900, 900, 908, 908]}, "dispersion_cm-1": {"(ζ, 0, 0)": {"ζ = 0": [0, 0, 0, 18, 43, 70, 77, 106, 108, 115, 116, 129, 139, 143, 146, 157, 158, 175, 206, 210, 212, 220, 230, 231, 232, 250, 250, 270, 272, 278, 280, 286, 301, 304, 314, 316, 322, 330, 340, 346, 350, 351, 369, 373, 388, 398, 431, 437, 438, 458, 474, 483, 488, 515, 550, 554, 609, 690, 702, 703, 720, 721, 737, 786, 792, 793, 797, 887, 898, 907, 922, 923], "ζ = 1/4*": [23, 39, 51, 64, 79, 79, 89, 92, 99, 117, 121, 136, 138, 139, 159, 160, 175, 180, 189, 196, 213, 217, 230, 233, 241, 241, 256, 263, 265, 274, 287, 287, 299, 306, 315, 318, 323, 330, 339, 340, 354, 358, 363, 371, 387, 392, 428, 428, 442, 457, 474, 489, 500, 502, 552, 554, 598, 681, 696, 712, 727, 730, 734, 777, 788, 799, 811, 887, 895, 901, 917, 918], "ζ = 1/2": [37, 60, 62, 70, 79, 80, 89, 111, 111, 124, 125, 129, 133, 158, 168, 172, 177, 178, 191, 192, 198, 211, 225, 231, 234, 252, 255, 264, 273, 273, 274, 294, 294, 305, 310, 323, 328, 329, 333, 340, 352, 353, 357, 374, 374, 402, 414, 429, 443, 462, 470, 478, 497, 511, 553, 553, 602, 689, 690, 702, 735, 735, 740, 771, 781, 801, 830, 881, 892, 906, 906, 908]}, "(0, ζ, 0)": {"ζ = 0": [0, 0, 0, 16, 53, 70, 77, 106, 108, 116, 119, 139, 140, 143, 146, 155, 157, 175, 210, 212, 213, 218, 231, 232, 234, 245, 250, 254, 276, 278, 280, 286, 286, 304, 305, 316, 322, 323, 332, 346, 351, 366, 370, 373, 387, 409, 431, 437, 437, 463, 468, 483, 488, 550, 550, 554, 573, 614, 702, 703, 717, 720, 737, 791, 792, 796, 797, 893, 907, 917, 922, 935], "ζ = 1/4*": [20, 28, 36, 44, 60, 69, 82, 102, 108, 115, 125, 132, 137, 140, 150, 155, 155, 168, 206, 210, 212, 224, 229, 233, 236, 243, 249, 264, 265, 277, 285, 286, 302, 303, 308, 311, 327, 329, 340, 341, 348, 367, 377, 379, 387, 402, 417, 431, 434, 458, 477, 482, 486, 542, 550, 554, 580, 619, 697, 703, 718, 727, 739, 786, 790, 795, 805, 886, 903, 913, 927, 931], "ζ = 1/2": [16, 38, 43, 58, 77, 83, 96, 99, 102, 112, 117, 127, 134, 136, 144, 158, 160, 163, 196, 204, 217, 227, 231, 235, 241, 241, 246, 256, 272, 281, 285, 294, 294, 308, 315, 326, 328, 329, 334, 347, 350, 353, 384, 385, 393, 399, 401, 424, 438, 451, 480, 482, 483, 533, 550, 554, 586, 625, 694, 702, 719, 732, 741, 783, 791, 792, 812, 883, 891, 917, 927, 929]}, "(0, 0, ζ)": {"ζ = 0": [0, 0, 0, 28, 43, 70, 77, 106, 115, 116, 118, 129, 139, 143, 146, 157, 170, 175, 206, 210, 212, 218, 230, 231, 232, 248, 250, 254, 270, 278, 280, 286, 288, 304, 316, 320, 322, 330, 346, 350, 351, 358, 369, 373, 388, 393, 431, 437, 440, 458, 483, 488, 500, 515, 550, 554, 595, 609, 702, 703, 718, 720, 721, 737, 792, 797, 887, 889, 907, 916, 922, 923], "ζ = 1/4*": [14, 18, 28, 40, 42, 71, 76, 101, 104, 111, 123, 128, 141, 146, 147, 156, 169, 174, 205, 210, 214, 218, 228, 231, 236, 246, 252, 258, 267, 272, 281, 282, 291, 305, 311, 318, 324, 333, 345, 355, 356, 357, 367, 370, 390, 394, 431, 435, 442, 456, 483, 486, 503, 513, 551, 553, 597, 607, 702, 703, 718, 719, 725, 735, 793, 796, 887, 889, 908, 914, 922, 923], "ζ = 1/2": [25, 25, 32, 32, 73, 73, 80, 80, 101, 101, 128, 128, 145, 145, 152, 152, 170, 170, 207, 207, 218, 218, 229, 229, 242, 242, 260, 260, 264, 264, 280, 280, 298, 298, 314, 314, 329, 329, 352, 352, 362, 362, 364, 364, 393, 393, 432, 432, 449, 449, 483, 483, 509, 509, 552, 552, 601, 601, 702, 702, 719, 719, 730, 730, 795, 795, 888, 888, 911, 911, 922, 922]}}, "density_of_states": {"bin_width_cm-1": 50, "percent_of_modes": [3, 7, 10, 7, 9, 9, 10, 7, 6, 5, 2, 3, 2, 3, 5, 3, 3, 3, 4]}, "mean_frequency_cm-1": 382, "mean_frequency_by_element_cm-1": {"Li": 288, "Ho": 125, "W": 197, "O": 473}, "debye_temperature_of_the_mean_frequency_K": 733, "widest_gap_cm-1": 18, "branch_groups": [{"branches": 56, "range_cm-1": [0, 555], "kinetic_energy_percent": {"O": 59, "W": 20, "Ho": 11, "Li": 11}}, {"branches": 16, "range_cm-1": [573, 935], "kinetic_energy_percent": {"O": 94}}], "zero_point_energy_meV_per_atom": 71.1, "vibrational_free_energy_meV_per_atom": {"50 K": 71, "100 K": 69, "200 K": 59, "298 K": 41, "600 K": -47, "1000 K": -218}, "vibrational_entropy_J_per_K_mol_atoms": {"50 K": 2.0, "100 K": 5.8, "200 K": 13.6, "298 K": 20.3, "600 K": 34.9, "1000 K": 46.9}, "isochoric_heat_capacity_J_per_K_mol_atoms": {"50 K": 3.4, "100 K": 8.0, "200 K": 14.7, "298 K": 18.4, "600 K": 22.8, "1000 K": 24.1}, "isochoric_specific_heat_at_298_K_J_per_g_K": 0.332, "mean_on_site_force_constant_N_per_m": {"Li": 37, "Ho": 220, "W": 814, "O": 265}, "rms_displacement_along_one_axis_at_298_K_Å": null, "rms_displacement_along_one_axis_at_0_K_Å": null, "rms_displacement_by_axis_at_298_K_Å": null}, "structure": {"cell": {"a": 4.976, "b": 5.842, "c": 10.849, "beta": 113.82}, "sites": [["Li", "2e", 0, 0.2615, 0.25], ["Ho", "2f", 0.5, 0.6925, 0.25], ["W", "4g", 0.2658, 0.1813, 0.0176], ["O", "4g", 0.1483, 0.1085, 0.5955], ["O", "4g", 0.2268, 0.373, 0.1364], ["O", "4g", 0.2867, 0.3692, 0.8919], ["O", "4g", 0.3527, 0.0864, 0.3863]], "relaxed_in": "r²SCAN", "starting_structure": "a calculated one from the Materials Project"}, "ground_state": {"method": "r²SCAN", "program": "our DFT code", "energy_above_hull_meV_per_atom": 0, "magnetic_order_without_4f_moments": "none"}, "notes_on_the_results": {"notes": ["No mode is imaginary at the wavevectors that were calculated. Between them the interpolation dips to 9i cm⁻¹ in a few modes, which is probably its own error. Calculated directly at q = (1/8, 1/8, 0), where it gave 5i, the lowest mode is 15 cm⁻¹.", "The zone's boundary is listed only where a wave doubles the cell. The softest mode there has 53% of its kinetic energy on W, 22% on Ho and 21% on O. Li moves furthest.", "The displacements are unsettled and may be far off, and the sums at 50 to 200 K are less sure than the rest, since they rest on the longest waves, which the interpolation makes too soft."]}, "run_times": {"this_property": ["Our DFT code, r²SCAN single point, 40 runs (24 atoms): from 20 s to 33 s (both of those: 32 k-points) on 4 vCPUs (AMD EPYC), summing to 18 min.", "Our DFT code, r²SCAN single point, 163 runs: from 10 s (48 atoms, 16 k-points) to 1.8 min (192 atoms, 6 k-points) on 16 vCPUs (AMD EPYC), summing to 95 min.", "Our DFT code, r²SCAN DFPT permittivity and Born charges with their ground state (24 atoms, 36 k-points): 2.5 min on 16 vCPUs (AMD EPYC).", "phonopy, phonon spectrum and thermal properties from given force constants (24 atoms): 7 s on 4 vCPUs (AMD EPYC).", "phonopy, phonon density of states from given force constants (24 atoms): 4 s on 4 vCPUs (AMD EPYC).", "phonopy, phonon dispersion from given force constants (24 atoms): 1 s on 4 vCPUs (AMD EPYC).", "Together these used 27 vCPU-hours."]}}